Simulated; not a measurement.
{"formula": "Sc2NbCo5Si2", "space_group": "P4/mbm", "property": "electric field gradients and quadrupole couplings", "method": {"name": "r²SCAN", "program": "dft", "known_error": "In our tests on 74 crystals, none a known magnet or with a U, 83 quadrupole couplings lay typically 10% from the measured ones, but small ones can be far off, and in four salts with nearly degenerate d orbitals Fe's Mössbauer splittings were mostly 1.6 to 3 times too large."}, "notes": ["The gradients are for atoms at rest. Vzz is the tensor's principal value of largest size. A coupling is the size of eQVzz/h, for the isotope's tabulated quadrupole moment Q (Stone, IAEA, INDC(NDS)-0833, 2021). A site's number counts its element's sites in the structure's order.", "At Sc, Co1, Co2 and Si, a coarser mesh of k-points may change the gradient by up to a quarter, or by 0.04 × 10²¹ V/m² where it is small.", "The gradients are those of the magnetic state, whose order, uneven filling of the orbitals or slight distortion can give a site a gradient or an asymmetry that the structure's symmetry forbids. Where it makes a site's atoms differ, the largest is given. An NQR line leaves out the hyperfine field of that order, which would split it.", "The remaining notes are on the crystal's structure and ground state.", "r²SCAN puts the magnetic metals Cr, Fe and Co too low in energy beside many of their compounds, so one that has been made can seem unstable, most of all where that element is among its competing phases.", "r²SCAN can give a metal moments that are too large, or that the real one lacks, and can choose the wrong order."], "caution": "Some of these results are doubtful; see the notes after them.", "structure": {"cell": {"a": 9.253, "c": 3.187}, "sites": [["Sc", "4g", 0.1747, 0.6747, 0], ["Nb", "2a", 0, 0, 0], ["Co", "2c", 0, 0.5, 0.5], ["Co", "8j", 0.0623, 0.2105, 0.5], ["Si", "4g", 0.3784, 0.8784, 0]], "relaxed_in": "r²SCAN", "starting_structure": "a calculated one from the Alexandria database"}, "values": {"sites": {"Sc": {"Vzz_1e21_V_per_m2": -1.68, "asymmetry": 0.59, "isotope": "45Sc", "quadrupole_coupling_size_MHz": 8.93, "highest_NQR_line_MHz": 1.84}, "Nb": {"Vzz_1e21_V_per_m2": -5.51, "asymmetry": 0.0, "Vzz_axis": "along c", "isotope": "93Nb", "quadrupole_coupling_size_MHz": 42.6, "highest_NQR_line_MHz": 7.1}, "Co1": {"Vzz_1e21_V_per_m2": 2.79, "asymmetry": 0.6, "isotope": "59Co", "quadrupole_coupling_size_MHz": 28.3, "highest_NQR_line_MHz": 5.84}, "Co2": {"Vzz_1e21_V_per_m2": -4.37, "asymmetry": 0.87, "isotope": "59Co", "quadrupole_coupling_size_MHz": 44.4, "highest_NQR_line_MHz": 8.74}, "Si": {"Vzz_1e21_V_per_m2": 0.11, "asymmetry": 0.29}}}, "ground_state": {"method": "r²SCAN", "program": "dft", "energy_above_hull_meV_per_atom": 82, "magnetic_order": "ferromagnetic", "kind_of_order_is_decided_in_this_method": false}, "notes_on_the_results": {"notes": ["By Löwdin's projections, Nb's d orbitals hold 4.36 electrons, and dxy + dx²−y² − (dxz + dyz)/2 − dz² is −0.02, with z along the axis of Vzz. These counts move charge from anions to cations, so they compare only between sites with like neighbours, and to about 0.03 electron. A positive imbalance makes Vzz more positive, but uneven p orbitals, which aren't counted, often outweigh it.", "Where the asymmetry is near 1, Vzz's sign and axis say little.", "The remaining notes are on the crystal's structure and ground state.", "The magnetic order is undecided, since the lowest states are too close to rank with confidence."]}, "run_times": {"this_property": ["r²SCAN single point with electric field gradients, 2 runs (20 atoms, spin-polarised): 98 s (324 k-points) and 2.1 min (650 k-points) on 16 vCPUs (Intel Xeon).", "r²SCAN single point (20 atoms, 324 k-points, spin-polarised): 2.3 min on 16 vCPUs (Intel Xeon).", "Together these used 97 vCPU-minutes."]}}